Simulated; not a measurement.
{"formula": "CsMgMnBr5", "space_group": "C2/c", "property": "altermagnetism and spin splitting", "method": {"name": "r²SCAN+U+rVV10 (U = 1.7 eV on Mn)", "program": "dft", "known_error": "Its classing of a given order agreed with a second analysis for all 137 antiferromagnets in our tests, so it is as sure as the calculated order and structure."}, "notes": ["In the calculated order, spins are opposed in all of the Mn–Mn pairs at 5.64 Å and in none at 6.78 Å. The real crystal's pattern can be another.", "The remaining notes are on the crystal's structure and ground state.", "In our tests on five chlorides and bromides, the gap in r²SCAN with a U was up to 1.5 eV too narrow.", "r²SCAN+U+rVV10 can choose the wrong magnetic order, or give one to a crystal that really has none."], "structure": {"cell": {"a": 9.287, "b": 12.507, "c": 9.712, "beta": 110.25}, "sites": [["Cs", "4e", 0, 0.3487, 0.25], ["Mg", "4a", 0, 0, 0], ["Mn", "4e", 0, 0.6893, 0.25], ["Br", "4e", 0, 0.0656, 0.25], ["Br", "8f", 0.1084, 0.1958, 0.5976], ["Br", "8f", 0.1974, 0.4208, 0.9453]], "relaxed_in": "r²SCAN+U+rVV10 (U = 1.7 eV on Mn)", "starting_structure": "a calculated one from the Alexandria database"}, "values": {"is_altermagnet": false, "largest_spin_moment_within_a_sphere_μB": 4.43}, "ground_state": {"method": "r²SCAN+U+rVV10", "program": "dft", "energy_above_hull_meV_per_atom": 84, "magnetic_order": "antiferromagnetic"}, "notes_on_the_results": {"notes": ["It isn't an altermagnet, since a translation takes one spin's atoms to the other's, which makes the two spins' bands the same at every k-point. None of the orders that were searched is one."]}}